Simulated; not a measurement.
{"formula": "Ag2Pd(NO2)4", "space_group": "P2_1/c", "property": "orbital make-up of the electronic states", "method": {"name": "r²SCAN, with Löwdin's projections of the states", "program": "our DFT code", "known_error": "In our tests on 61 crystals, our DFT code and VASP agreed within 0.05 eV on a centre and 1 point on a share nine times in ten, but another choice of orbitals often changes a share by 10 to 60% of itself, and typically moves a centre by 0.1 eV, or by 0.3 for an early metal's d and 0.7 for a metal's p."}, "notes": ["Our DFT code projects the states on free atoms' orbitals, made orthogonal by Löwdin's method, and our own script averages over energy, so counts and shares are approximate.", "A shell's centre is the mean energy of the middle 80% of its filled states, over all its element's atoms, and its marks are the means around their 10% and 90% points. Its count includes its share of the bonds, so a formally empty shell has one too.", "What a shell has below the lowest energy that is counted, as in the 2s bands of N, O and F, is left out, so its count can be short.", "Energies are from the valence-band top, and states are counted down to −12 eV. A shell may have gaps between its marks, so its centre is a mean and needn't be a level. Weight in a distant band can pull a mark far out, and the centre too.", "The shares of the highest filled and the lowest empty state are means over any states that are degenerate with them. Those within 0.3 eV can differ, since a flatter band nearby can outweigh that state.", "The rest of the states lies in shells that aren't named, such as most elements' outer s, or in no orbital, as between the atoms. Most metals' empty p shells aren't projected on, so their neighbours' counts and shares take in part of that weight.", "The remaining notes are on the crystal's structure and ground state.", "r²SCAN puts Cu's and Ag's filled d levels too high, so such a compound's gap is typically 0.8 to 1.5 eV too narrow, and can close."], "values": {"filled_shells": {"Ag 4d": {"electrons_per_atom": 9.9, "centre_eV": -1.48, "lower_mark_eV": -2.8, "upper_mark_eV": -0.6}, "Pd 4d": {"electrons_per_atom": 8.8, "centre_eV": -2.37, "lower_mark_eV": -5.5, "upper_mark_eV": -0.9}, "N 2p": {"electrons_per_atom": 2.5, "centre_eV": -7.78, "lower_mark_eV": -9.7, "upper_mark_eV": -4.2}, "O 2p": {"electrons_per_atom": 4.4, "centre_eV": -4.45, "lower_mark_eV": -8.9, "upper_mark_eV": -1.0}}, "shares_within_0.3_eV_of_the_valence_band_top_percent": {"O 2p": 36, "Ag 4d": 30, "Pd 4d": 17, "N 2p": 5, "the rest": 11}, "shares_within_0.3_eV_of_the_conduction_band_bottom_percent": {"O 2p": 41, "N 2p": 37, "Pd 4d": 9, "Ag 4d": 1, "the rest": 12}, "shares_of_the_highest_filled_state_percent": {"O 2p": 34, "Ag 4d": 24, "Pd 4d": 23, "N 2p": 6, "the rest": 13}, "shares_of_the_lowest_empty_state_percent": {"O 2p": 37, "N 2p": 34, "Pd 4d": 12, "Ag 4d": 1, "the rest": 16}}, "structure": {"cell": {"a": 7.581, "b": 14.818, "c": 8.542, "beta": 124.35}, "sites": [["Ag", "4e", 0.1437, 0.1593, 0.0726], ["Ag", "4e", 0.2767, 0.5814, 0.2688], ["Pd", "4e", 0.2956, 0.6304, 0.8388], ["N", "4e", 0.0682, 0.5351, 0.772], ["N", "4e", 0.1404, 0.7177, 0.908], ["N", "4e", 0.4453, 0.5454, 0.7597], ["N", "4e", 0.4678, 0.2211, 0.5811], ["O", "4e", 0.0351, 0.6869, 0.9649], ["O", "4e", 0.0914, 0.0182, 0.3916], ["O", "4e", 0.1016, 0.0326, 0.8902], ["O", "4e", 0.1397, 0.6993, 0.3864], ["O", "4e", 0.2945, 0.2127, 0.4297], ["O", "4e", 0.4552, 0.0367, 0.2944], ["O", "4e", 0.4677, 0.0749, 0.8151], ["O", "4e", 0.5045, 0.717, 0.3084]], "relaxed_in": "r²SCAN", "starting_structure": "a calculated one from the Materials Project"}, "ground_state": {"method": "r²SCAN", "program": "our DFT code", "energy_above_hull_meV_per_atom": 71, "magnetic_order": "none"}, "run_times": {"this_property": ["Our DFT code, r²SCAN single point with density of states (60 atoms, 48 k-points, 256-point k-mesh for the density of states): 4.8 min on 16 vCPUs (AMD EPYC)."]}}